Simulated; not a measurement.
{"formula": "Hg(NO3)(OH)", "space_group": "P2_1/c", "property": "point defect", "of": {"defect": "Cl on O's site", "site": ["O", "4e", 0.1095, 0.6305, 0.9024]}, "method": {"name": "r²SCAN+rVV10 supercell at one k-point, searched from several starting structures in PBEsol, corrected for its size, and set against HSE06's band edges", "program": "VASP 6.6.1, with our DFT code for the band edges and the permittivity, and pydefect 0.10.1 for the correction"}, "notes": ["Only the nearest neighbours are listed, so longer bonds may be left out.", "The remaining notes are on the crystal's structure and ground state.", "The gap in r²SCAN+rVV10 is typically 20 to 30% too narrow, by our tests."], "caution": "Some of these results are doubtful; see the notes after them.", "values": {"stable_charges": null, "transition_levels": null, "formation_energy_with_fermi_level_at_valence_band_top_eV": null, "formation_energy_with_fermi_level_in_mid_gap_eV": null}, "structure": {"cell": {"a": 6.517, "b": 7.163, "c": 7.621, "beta": 114.42}, "sites": [["Hg", "4e", 0.004, 0.1311, 0.2725], ["N", "4e", 0.4135, 0.159, 0.0811], ["H", "4e", 0.2754, 0.6358, 0.9502], ["O", "4e", 0.1095, 0.6305, 0.9024], ["O", "4e", 0.213, 0.1049, 0.0384], ["O", "4e", 0.4266, 0.5722, 0.2977], ["O", "4e", 0.4434, 0.2005, 0.4961]], "relaxed_in": "r²SCAN+rVV10", "starting_structure": "a calculated one from the Materials Project"}, "ground_state": {"method": "r²SCAN+rVV10", "program": "our DFT code", "energy_above_hull_meV_per_atom": 0, "magnetic_order": "none"}, "notes_on_the_results": {"notes": ["Charges from +1 to −1 were calculated, in a supercell of 84 atoms whose images lie 9.7 Å apart. There, at one mean-value k-point, away from Γ, VASP relaxed eleven defect structures with PBEsol, and then, with r²SCAN+rVV10, the best at each charge that the defect held. A relaxation stops, often at its first step in the second functional, once it is predicted to gain under 4 meV more in the first or 8 meV in the second, and that gain is counted. One that runs out of steps may have up to 50 meV left. The size correction (after Kumagai and Oba) uses a static permittivity of 6.5 to 9.4 by axis. Of two sites it is on the one that is lowest at a charge of +1, by 0.87 eV in PBEsol. Its other charges were started only there, and on another site its levels may differ. Of the four sites that O has, only three were calculated.", "The band edges are HSE06's, by our DFT code, 3.8 eV apart. Aligned by the mean electrostatic potential, HSE06's valence-band top lies 0.87 eV below r²SCAN+rVV10's, and its conduction-band bottom 0.54 eV above r²SCAN+rVV10's, whose gap is 2.37 eV with the supercell's settings. These values leave out spin–orbit coupling, which narrows the ground state's gap by 0.03 eV. Unless it is said below, a deep level stays put while those edges move, so its depth changes by that edge's shift.", "The defect's levels aren't settled, since at a charge of −1 the whole cell rearranged.", "The study goes on without counting those runs of the defect, so none of the numbers below is settled. That leaves no calculated state at a charge of −1, though one there may be stable. It may lie far lower, so any formation energy below may be far too high, and any charge beyond those that were calculated is a guess. As the Fermi level rises through the gap, the defect's charge goes from +1 to 0. (+1/0) lies 3.06 eV above the valence-band top and 0.73 eV below the conduction-band bottom: its electron traps itself on a single Hg (one with 1 Cl and 1 O neighbours). That comes from the closed shell's own orbital, counted from the band edge, which avoids the self-interaction that spreads such a carrier. This level moves with that edge, so HSE06's shift is no part of its depth.", "At a charge of +1, it has 1 H at 2.11 Å and 2 Hg at 2.42 Å, where O had 1 H at 0.99 Å and 2 Hg at 2.10 Å, and lies 0.3 Å off the site, and one H atom has moved 1.5 Å away from the defect's site. At a charge of 0 the defect has the trapped electron. 49% of its orbital is on one Hg, with 12% on one O and 8% on one Cl nearby. The Hg's bond to O, of 2.15 Å, lengthens by 0.22 Å, and its bond to Cl, of 2.43 Å, lengthens by 0.34 Å. The angle between those two bonds closes from 159° to 143°.", "Formation energy, not settled: 1.69 eV with the Fermi level in mid-gap (−0.20 eV at the valence-band top and 2.86 eV at the conduction-band bottom), with chemical potentials, counted from the elements at 0 K, of −1.20 eV for Cl and −0.16 eV for O, in equilibrium with Cl₂ gas at 1000 K and 1 bar, N₂ gas at 1000 K and 1 bar, solid H₂O from the Materials Project and solid HgO from the Materials Project. By these energies the crystal can't form from H₂, N₂ and O₂ at 1000 K and 1 bar (−0.71 eV for H, −1.03 eV for N and −1.10 eV for O), so the growth that needs the least of those gases is taken, whether or not it is the best. Where the energy is below zero, the defect would form until it had moved the Fermi level.", "At a charge of 0 the defect can capture a hole from the valence-band top, which frees 3.06 eV. Its luminescence isn't settled, since its levels aren't, so these numbers are only for information. The atoms then move, by 6.1 amu^½ Å in mass-weighted distance, and give 1.09 eV to phonons, so the emission peaks at 1.97 eV. Of that relaxation, 0.30 eV is the correction for the cell's size, mostly for the ions' polarisation beyond it. The motion and its forces are only those within the cell. By the forces that set off that motion, the phonons' mean energy is 53 meV, and so the Huang–Rhys factor is 21. That makes the band 0.56 eV wide at half its height in the cold, and 0.64 eV at 300 K. The two states' parabolas cross 0.88 eV up, which is the classical barrier to capture without light. Any error in HSE06's gap passes into these energies.", "At a charge of −1 at least one starting structure didn't settle, or rearranged the whole cell, and is left out. It didn't settle on every site, so a lower one may have been missed.", "These further numbers aren't settled. A state at a charge of −1 isn't counted, since the whole cell rearranged. If it is counted, then by r²SCAN+rVV10's own states, at +1 and −1, without the trapped one, (+1/−1) lies 0.99 eV below the conduction-band bottom."], "on_the_method": {"known_error": "Twenty donors' levels were 0.15 eV from measured ones on average, but the seven deeper than 0.1 eV were 0.4 off and the worst 1.4; formation energies were 0.5 eV off for Schottky and Frenkel pairs, nearly all in halides, and a like calculation of neutral oxygen vacancies was 0.8 eV off."}}, "run_times": {"this_property": ["Our DFT code, r²SCAN single point (28 atoms, 36 k-points): 7 s on 4 vCPUs (AMD EPYC 9R45).", "Our DFT code, r²SCAN single point (28 atoms, 120 k-points): 10 s on 16 vCPUs (AMD EPYC).", "Our DFT code, r²SCAN single point with band energies, 2 runs (28 atoms, 36 k-points): 8 s (bands at 16 k-points) and 14 s (bands at 92 k-points) on 16 vCPUs (AMD EPYC).", "Our DFT code, HSE06 single point with band energies (28 atoms, 36 k-points, bands at 1 k-point): 3.2 min on 16 vCPUs (Intel Xeon).", "Our DFT code, r²SCAN single point with band energies (28 atoms, 60 k-points, bands at 4 k-points): 12 s on 16 vCPUs (Intel Xeon).", "Our DFT code, r²SCAN DFPT Γ-point phonons, permittivity and Born charges with their ground state (28 atoms, 48 k-points, further k-points of its own for the field's response): 1.9 min on 16 vCPUs (Intel Xeon).", "pydefect, finite-size charge corrections, 20 runs: 2 to 5 s each on 4 vCPUs, summing to 62 s.", "Its runs, timed or not, include those on the perfect crystal, and any on an element, but not those behind its hull of competing phases."]}}